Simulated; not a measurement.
{"formula": "Ga3AlO6", "space_group": "P-1", "property": "surface energy and band edges", "of": {"face": "(0 1 0)", "termination": "2 O, with GaAlO2 at 0.14 Å beneath it as cut"}, "method": {"name": "r²SCAN on a slab, with HSE06 for the band edges that are marked so", "program": "dft", "known_error": "In our tests on ten faces, ionisation energies were on average 0.4 eV off in HSE06 and 0.8 in r²SCAN, and up to 1.1 and 1.7 too low (MgO), and seven faces' affinities 0.3 and 0.4 eV off on average, and up to 0.9 and 1.2; the surface energy is untested."}, "notes": ["The band edges are the crystal's own, and leave out the face's states in the gap.", "The cut breaks 5.8 Al–O (1.94 Å) and 5.8 Ga–O (1.99 Å) bonds per nm², for the two new faces together.", "The slab is bare and stoichiometric. A learned potential (PET-OMat) chose its cut and starting positions, from which r²SCAN relaxed it, with its middle held. A reconstruction may have been missed.", "The remaining notes are on the crystal's structure and ground state.", "The gap in r²SCAN is typically 20 to 30% too narrow, by our tests."], "structure": {"cell": {"a": 6.001, "b": 6.244, "c": 6.498, "alpha": 71.31, "beta": 62.51, "gamma": 76.06}, "sites": [["Ga", "2i", 0.0764, 0.3186, 0.1892], ["Ga", "2i", 0.1054, 0.1787, 0.7049], ["Ga", "2i", 0.401, 0.8149, 0.2957], ["Al", "2i", 0.4206, 0.6808, 0.8207], ["O", "2i", 0.0618, 0.6551, 0.0613], ["O", "2i", 0.1294, 0.9929, 0.248], ["O", "2i", 0.2335, 0.3286, 0.3884], ["O", "2i", 0.2851, 0.6709, 0.6145], ["O", "2i", 0.3706, 0.998, 0.7633], ["O", "2i", 0.4497, 0.352, 0.9365]], "relaxed_in": "r²SCAN", "starting_structure": "an ordered model of a disordered alloy, made by putting other elements into a structure from the Materials Project or the Crystallography Open Database and relaxing it with the learned potential PET-OMat", "slab": {"atoms": 60, "thickness_A": 17.6, "surface_cell": {"a": 6.0, "b": 6.5, "gamma": 117.5}}}, "values": {"surface_energy_J_per_m2": 0.76, "ionisation_energy_eV": 7.13, "electron_affinity_eV": 3.65, "ionisation_energy_hse06_eV": 7.93, "electron_affinity_hse06_eV": 3.29, "gap_at_face_eV": 3.36, "empty_surface_states_below_conduction_bottom_eV": 0.12, "tensile_surface_stress_averaged_over_directions_N_per_m": 2.8, "outer_atoms_move_out_from_slab_middle_A": {"O": -0.03}}, "ground_state": {"method": "r²SCAN", "program": "dft", "energy_above_hull_meV_per_atom": 3, "magnetic_order": "none"}, "run_times": {"this_property": ["The learned potential PET-OMat, first guess at the structure, which DFT may not use (20 atoms): 10 s on 4 vCPUs (Intel Xeon).", "The learned potential PET-OMat, screening and relaxations of candidate slabs, 4 runs: from 2.4 min (at most 128 atoms, 1 face) to 7.4 min (at most 128 atoms, 13 faces) on 16 vCPUs, summing to 18 min.", "r²SCAN relaxation in a fixed cell (40 atoms, 9 k-points, cell with vacuum, 4 steps): 25 s on 4 vCPUs (Intel Xeon 6975P-C).", "r²SCAN relaxation in a fixed cell, 5 runs (9 k-points, cell with vacuum): from 14 s (40 atoms, 5 steps) to 39 s (100 atoms, 5 steps) on 16 vCPUs, summing to 1.8 min.", "r²SCAN single point, 5 runs: from 12 s (20 atoms, 80 k-points) to 45 s (40 atoms, 16 k-points, cell with vacuum) on 4 vCPUs, summing to 1.7 min.", "r²SCAN single point, 7 runs: from 7 s (20 atoms, 80 k-points) to 55 s (100 atoms, 12 k-points, cell with vacuum) on 16 vCPUs, summing to 2.3 min.", "r²SCAN single point with band energies, 3 runs (bands at 20 k-points, cell with vacuum): from 32 s (60 atoms, 16 k-points) to 57 s (100 atoms, 12 k-points) on 16 vCPUs (AMD EPYC), summing to 2.1 min.", "r²SCAN single point with band energies, 2 runs (20 atoms, bands at 1 k-point): 8 s (3×3×3 k-mesh) and 11 s (48 k-points) on 4 vCPUs (AMD EPYC).", "HSE06 single point with band energies (20 atoms, 3×3×3 k-mesh, bands at 2 k-points): 18 s on 16 vCPUs (Intel Xeon).", "HSE06 single point, 3 runs (4 k-points, cell with vacuum): from 3.8 min (40 atoms) to 8.5 min (60 atoms) on 16 vCPUs (AMD EPYC), summing to 17 min.", "Together these used 11 vCPU-hours.", "These runs were for 3 cuts of its faces together."]}}